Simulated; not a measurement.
{"formula": "Cs4OCl2", "space_group": "C2/m", "property": "Bader charges", "method": {"name": "r²SCAN+rVV10, with Bader's analysis of the density", "program": "our DFT code", "known_error": "In our tests on over 100 crystals, our DFT code's and VASP's mean charges of an element differed by 0.01 e in the median, and by about 0.3 e at most, in perchlorates, where our DFT code's match a calculation with all the electrons."}, "notes": ["A Bader charge is not an oxidation state: in a salt it's usually smaller, and in an alloy it also counts how the atoms share the space.", "Our own script averages the atoms' charges, and gives any maximum of the density on a bond between two like atoms of a non-metal or metalloid to those atoms.", "The remaining notes are on the crystal's structure and ground state.", "The gap in r²SCAN+rVV10 is typically 20 to 30% too narrow, by our tests."], "structure": {"cell": {"a": 13.269, "b": 4.405, "c": 9.092, "beta": 114.3}, "sites": [["Cs", "4i", 0.0601, 0, 0.3374], ["Cs", "4i", 0.349, 0, 0.9495], ["O", "2a", 0, 0, 0], ["Cl", "4i", 0.3411, 0, 0.3342]], "relaxed_in": "r²SCAN+rVV10", "starting_structure": "a calculated one from the Alexandria database"}, "values": {"mean_charges_e": {"Cs": 0.79, "O": -1.47, "Cl": -0.85}, "mean_basin_volumes_Å3": {"Cs": 36.8, "O": 19.4, "Cl": 36.8}}, "ground_state": {"method": "r²SCAN+rVV10", "program": "our DFT code", "energy_above_hull_meV_per_atom": 29, "magnetic_order": "none"}, "run_times": {"this_property": ["Our DFT code, r²SCAN+rVV10 single point with Bader charges (7 atoms, 189 k-points): 30 s on 4 vCPUs (Intel Xeon)."]}}